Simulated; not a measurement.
{"formula": "Ta2FeNiSn2", "space_group": "I-42d", "property": "band gap", "method": {"name": "HSE06, without phonons or spin–orbit coupling, but for the values that name the coupling", "program": "dft", "known_error": "In our tests on eight compounds of Cr, Fe, Co or Ni without moments, HSE06's gap was always wider than the measured one, by 0.5 to 2.3 eV, about as much as it lay above plain r²SCAN's."}, "notes": ["HSE06's band edges were sought on its k-mesh, at points where the ground state's bands lie at or near their edges, and where its own levels pointed to a narrower gap. So a place that symmetry doesn't fix is usually taken from those bands, and is only rough.", "The change that spin–orbit coupling makes to the gap is from HSE06 made self-consistent with it.", "Coordinates of k are in the reciprocal axes of the conventional cell."], "values": {"band_gap_eV": 0.79, "gap_type": "indirect", "valence_top_at": "near k = (0.5, 0.46, 0.5)", "conduction_bottom_at": "near k = (0, 0, 0.78)", "least_direct_gap_eV": 1.36, "least_direct_gap_at": "Γ", "band_gap_with_spin_orbit_eV": 0.73, "least_direct_gap_with_spin_orbit_eV": 1.33}, "structure": {"cell": {"a": 5.945, "c": 11.874}, "sites": [["Ta", "8d", 0.2392, 0.25, 0.125], ["Fe", "4a", 0, 0, 0], ["Ni", "4b", 0, 0, 0.5], ["Sn", "8d", 0.7466, 0.25, 0.125]], "relaxed_in": "r²SCAN", "starting_structure": "a calculated one from the Open Quantum Materials Database"}, "ground_state": {"method": "r²SCAN", "program": "dft", "energy_above_hull_meV_per_atom": 0, "band_gap_eV": 0.63, "band_gap_with_spin_orbit_eV": 0.62, "magnetic_order": "none"}, "run_times": {"this_property": ["HSE06 single point with band energies, 2 runs (12 atoms): 20 s (16 k-points, bands at 2 k-points) and 51 s (75 k-points, bands at 6 k-points) on 16 vCPUs (AMD EPYC).", "HSE06+SOC single point with band energies (12 atoms, 16 k-points, bands at 2 k-points): 2.9 min on 16 vCPUs (AMD EPYC).", "Together these used 65 vCPU-minutes."]}}